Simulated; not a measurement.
{"formula": "Ba2ScNbO6", "space_group": "Fm-3m", "property": "electronic permittivity and Born charges", "method": {"name": "HSE06 perturbation theory, with the ions held, on the structure from r²SCAN", "program": "dft", "known_error": "In our tests of HSE06 on 19 crystals without moments, the electronic permittivity was typically 2% from the measured one, and at worst 35% too low."}, "notes": ["The indices and the reflectance, at normal incidence, hold well below the gap and above the vibrations, and the polarisability is by Clausius and Mossotti's relation.", "Tensors have x along a and y in the plane of a and b, and a Born tensor is that of the atom at its site's listed position, with a row for each direction of the field.", "The structure's stability wasn't tested in HSE06.", "The remaining notes are on the crystal's structure and ground state.", "In a wide-gap oxide of Ti, V, Nb, Ta, Mo or W, the gap in r²SCAN is typically 0 to 15% below the measured edge of absorption, by our tests."], "values": {"electronic_permittivity": 4.45, "refractive_index": 2.11, "principal_refractive_indices": [2.109, 2.109, 2.109], "birefringence": 0.0, "reflectance_below_the_gap": 0.127, "electronic_polarisability_Å3_per_formula_unit": 17.8, "electronic_permittivity_tensor": [[4.45, 0, 0], [0, 4.45, 0], [0, 0, 4.45]], "born_charges_e": [{"site": "Ba", "mean": 2.75}, {"site": "Sc", "mean": 4.9}, {"site": "Nb", "mean": 6.9}, {"site": "O", "mean": -2.88, "tensor": [[-4.7, 0, 0], [0, -1.98, 0], [0, 0, -1.98]]}]}, "structure": {"cell": {"a": 8.238}, "sites": [["Ba", "8c", 0.25, 0.25, 0.25], ["Sc", "4a", 0, 0, 0], ["Nb", "4b", 0.5, 0.5, 0.5], ["O", "24e", 0.2571, 0, 0]], "relaxed_in": "r²SCAN", "starting_structure": "a calculated one from the Materials Project"}, "ground_state": {"method": "r²SCAN", "program": "dft", "energy_above_hull_meV_per_atom": 0, "magnetic_order": "none"}, "run_times": {"this_property": ["HSE06 single point (10 atoms, 16 k-points): 7 s on 16 vCPUs (Intel Xeon).", "HSE06 DFPT permittivity and Born charges with their ground state (10 atoms, 16 k-points, 32-point k-mesh for the field's response in a reduced basis, 384-point k-mesh for the sum of the electric susceptibility, 2×2×2 k-mesh for the exact exchange in that response): 3.1 min on 16 vCPUs (AMD EPYC).", "Together these used 51 vCPU-minutes."]}}